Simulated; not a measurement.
{"formula": "Cu4SiP8", "space_group": "I4_1/a", "property": "band gap under pressure", "method": {"name": "r²SCAN, from cells of slightly less and more volume with the shape and atoms relaxed, at 0 K", "program": "dft", "known_error": "In our tests of r²SCAN on nine mostly stiff crystals without moments, the gap's dE/d ln V was on average 1.0 eV from the measured one and its dE/dP 7 meV per GPa, though a soft crystal's error per GPa can be many times that."}, "notes": ["The remaining notes are on the crystal's structure and ground state.", "The gap in r²SCAN is typically 20 to 30% too narrow, by our tests."], "caution": "Some of these results are doubtful; see the notes after them.", "values": {"gap_slope_with_pressure_meV_per_GPa": 16.1, "gap_slope_with_log_volume_eV": -1.54, "least_direct_gap_slope_with_log_volume_eV": 0.55, "hydrostatic_bulk_modulus_GPa": 95.7}, "structure": {"origin_choice": 2, "cell": {"a": 12.182, "c": 5.7}, "sites": [["Cu", "16f", 0.0121, 0.0481, 0.6893], ["Si", "4a", 0, 0.25, 0.125], ["P", "16f", 0.0886, 0.1356, 0.3715], ["P", "16f", 0.1536, 0.4776, 0.1041]], "relaxed_in": "r²SCAN", "starting_structure": "a calculated one from the Materials Project"}, "ground_state": {"method": "r²SCAN", "program": "dft", "energy_above_hull_meV_per_atom": 8, "band_gap_eV": 1.42, "magnetic_order": "none"}, "notes_on_the_results": {"notes": ["With 2% less and more volume (steps of 0.02 in ln V), and the shape and atoms relaxed, the pressure changes by +2.02 and −1.80 GPa, which is a bulk modulus of 95.7 GPa. Each 1% of volume changes a by 0.40% and c by 0.19%.", "The r²SCAN gap changes by +28 meV when squeezed and by −34 meV when stretched, so dE/d ln V is −1.54 eV and dE/dP is 16.1 meV per GPa.", "The least direct gap changes by −12 meV when squeezed and by +10 meV when stretched, so its dE/d ln V is 0.55 eV and its dE/dP is −5.8 meV per GPa.", "A slope of under 1 eV in the volume is within the method's error, so even its sign is unsure."]}, "run_times": {"this_property": ["r²SCAN relaxation in a fixed cell, 5 runs (26 atoms, 81 k-points): from 14 s (2 steps) to 23 s (5 steps) on 16 vCPUs (AMD EPYC), summing to 93 s.", "r²SCAN single point with band energies, 3 runs (26 atoms, 24 k-points, bands at 38 k-points): 12 to 15 s each on 16 vCPUs (AMD EPYC), summing to 41 s.", "Together these used 36 vCPU-minutes."]}}